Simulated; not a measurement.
{"material": "amorphous Al₈₀Sc₁₂La₈ oxide", "nominal_atomic_percent": {"Al": 32.0, "La": 3.2, "O": 60.0, "Sc": 4.8}, "how_its_cells_were_made": "The learned potential PET-MAD-S 1.6 cooled 6 melts of about 100 atoms (starting temperature 3000 to 3300 K) at 67 to 73 K/ps, with its pressure corrected to DFT's, to 45% of their starting temperature, and then to 300 K in a few ps. VASP, in r²SCAN+rVV10 without spin, then relaxed each glass's atoms and volume at 0 K. Springs kept the hot anions from pairing. So fast a quench leaves more disorder than a real glass has, and the composition may really crystallise or unmix.", "cells": 6, "density": {"method": "The volume that VASP's r²SCAN+rVV10 gave after the learned potential's quench.", "known_error": "It was 4% from the measured density (root mean square) in 45 oxide glasses and dense films.", "g_per_cm3": 3.48}, "thermal_conductivity": {"method": "Calculated by the harmonic theory of Allen and Feldman, in r²SCAN+rVV10 without spin, by our plane-wave PAW DFT code. That relaxed each cell's atoms again at its volume, to 0.003 eV/Å, and found its force constants by perturbation theory, at 500 eV and Γ. They were interpolated to 4×4×4 wavevectors, with the long-ranged forces of the Born charges. A mode's diffusivity sums its couplings to the others by the heat flux, and we gave that sum's delta function a Gaussian's standard deviation of 1.4 meV, which is four spacings of the lower half of the modes. The modes have Bose–Einstein statistics, and the structure is frozen at every temperature. Anharmonicity, the long free paths of sound waves, any electrons' heat and a film's interfaces are left out.", "known_error": "It usually reads low, and it failed its check on films. For about 55 bulk oxide glasses at room temperature, it gave a median 0.8 of the measured value, and 0.65 to 1.1 for eight in ten. About a quarter of those were measured as diffusivities, which we multiplied by our own heat capacities. For 19 oxide and nitride films the median was 0.8 too, but that range was 0.5 to 1.6, and it predicted the changes between one laboratory's films no better than assuming none. In–Zn and In–Ga–Zn oxides read 0.45 to 0.75, and no oxide of Hf or Zr could be checked. Other temperatures are nearly unchecked, and the cold values can be much lower still, as Si₃N₄'s was at 100 K.", "numerical_tests": "In tests on three to fourteen oxide cells each, other k-points, a higher cutoff or HSE06 moved the value at 300 K by under 2%. Twice the atoms moved Al₂O₃'s by 2%, and SiO₂'s by −1 ± 8%. VASP's force constants, with our own sum, agreed within 3% in two cells.", "cautions": ["Some of these results are doubtful; see the notes after them."], "at_300_k_w_per_m_k": 1.21, "its_standard_error_over_the_cells": 0.03, "by_cell_at_300_k_w_per_m_k": {"1": 1.33, "2": 1.21, "3": 1.2, "4": 1.15, "5": 1.19, "6": 1.17}, "thermal_diffusivity_at_300_k_mm2_per_s": 0.516, "by_temperature_w_per_m_k": {"100 K": 0.487, "150 K": 0.753, "200 K": 0.954, "250 K": 1.1, "300 K": 1.21, "400 K": 1.35, "500 K": 1.43, "600 K": 1.48}, "notes_on_the_results": {"cautions": ["In cell 4, some interpolated modes away from Γ are imaginary, and are left out."]}}, "minimum_thermal_conductivity": {"method": "Cahill and Pohl's formula, for comparison, with the speeds of sound from Voigt's averages of VASP's r²SCAN+rVV10 elastic constants. For those a learned potential proposed how the ions follow a strain.", "known_error": "For about 75 oxides and nitrides, the value at 300 K was a median 1.0 times the measured one, and 0.7 to 1.6 for eight in ten. Such cells' Young's moduli average about a fifth under the measured ones, so the speeds are probably a tenth low.", "longitudinal_and_transverse_speeds_km_per_s": [6.94, 3.77], "at_300_k_w_per_m_k": 1.3, "at_high_temperature_w_per_m_k": 1.6}, "thermodynamics": {"method": "Our harmonic sums over the same r²SCAN+rVV10 modes of our DFT code, at constant volume.", "known_error": "They weren't checked against measurements. They leave out anharmonicity, expansion, the glass transition and the configurational entropy.", "heat_capacity_j_per_g_k": {"100 K": 0.217, "150 K": 0.364, "200 K": 0.49, "250 K": 0.593, "300 K": 0.673, "400 K": 0.783, "500 K": 0.85, "600 K": 0.891}, "vibrational_entropy_at_300_k_j_per_k_and_mole_of_atoms": 14.8, "zero_point_energy_mev_per_atom": 85.5}, "vibrations": {"method": "Our sums over the same harmonic r²SCAN+rVV10 modes and Allen–Feldman diffusivities of our DFT code, with the cells pooled. A participation ratio is 1 where all atoms share a mode's energy equally.", "known_error": "They weren't checked against measurements. In four cells of various glasses, VASP's wavenumbers agreed within about 5 cm⁻¹ (root mean square). So small a cell describes the lowest band poorly, and overstates a localised mode's participation ratio.", "columns": ["per cent of the modes", "their mean diffusivity in mm²/s", "per cent of the conductivity at 300 K", "their mean participation ratio at Γ", "per cent of the infrared intensity at Γ, by the Born charges of every cell"], "by_wavenumber_per_cm": {"0 to 100": [4.2, 0.841, 10.0, 0.14, 0.8], "100 to 200": [12.2, 0.646, 21.8, 0.43, 2.9], "200 to 300": [15.2, 0.592, 23.1, 0.49, 6.1], "300 to 400": [14.7, 0.539, 18.3, 0.5, 10.9], "400 to 500": [12.6, 0.471, 11.9, 0.46, 13.6], "500 to 600": [10.4, 0.359, 6.3, 0.4, 15.3], "600 to 700": [9.9, 0.29, 3.9, 0.34, 17.0], "700 to 800": [9.2, 0.238, 2.4, 0.25, 17.6], "800 to 900": [8.2, 0.259, 1.8, 0.22, 12.3], "900 to 1000": [3.1, 0.226, 0.5, 0.11, 3.1], "1000 to 1100": [0.3, 0.052, 0.0, 0.02, 0.5], "1100 to 1200": [0.1, 0.019, 0.0, 0.02, 0.2]}}, "dielectric_response": {"method": "Perturbation theory in r²SCAN+rVV10 by our DFT code, on a shifted 2×2×2 mesh, with the ions' part from the harmonic modes at Γ. One soft mode can dominate that part in a cell, so these are medians over every cell.", "known_error": "These weren't themselves checked against measurements. In 356 oxide cells both constants were a median 2% above those of a method in VASP, whose static constant erred by about 25% against measured oxides. That one was 1.6 to 1.8 times too high for five of nine films with much La or Zr, and only 0.4 to 0.6 of the four highest measured constants, those of Nb₂O₅, SrTa₂O₆, LaLuO₃ and a bismuth borate.", "electronic_dielectric_constant": 3.04, "static_dielectric_constant": 10.5, "mean_born_charges_e": {"Al": 2.73, "La": 3.93, "O": -1.95, "Sc": 3.48}}, "run_times": ["r²SCAN+rVV10 relaxation, perturbation theory with a field and Allen–Feldman sums in our DFT code, 6 runs (100 atoms): 326 to 423 s each on 16 vCPUs (AMD EPYC)."]}